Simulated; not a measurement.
{"formula": "CoRuTe4", "space_group": "P2_1/c", "property": "Mössbauer parameters", "of": {"nucleus": "99Ru"}, "method": {"name": "r²SCAN", "program": "dft", "known_error": "In our tests its isomer shifts missed 11 measured ones by 0.06 mm/s on average, of a range of 1.9."}, "notes": ["The parameters are for atoms at rest. Velocities are for the γ ray of 89.4 keV. The coupling is eQVzz, for the excited level's tabulated quadrupole moment Q of +231 mb (Stone, IAEA, INDC(NDS)-0833, 2021).", "The hyperfine field rests on the calculated magnetic order, leaves out its orbital and dipolar parts, which can be as large, and isn't given as a value. In our tests on two oxides, with parallel spins, it was 0.9 and 2.9 times the measured one.", "The isomer shift is against Ru metal, from the density at the nucleus by a straight line that is fitted to the measured shifts of 11 sites. Four of those are complex ions, which we calculated in salts of our own choice. We haven't compared this nucleus's calculated couplings with measured ones.", "Spin–orbit coupling is left out, which can move the gradients at and beside Te. In our tests it moved some heavy elements' by next to nothing, and Bi's in Bi₂Se₃ by over half.", "The gradients are those of the magnetic state, whose order, uneven filling of the orbitals or slight distortion can give a site a gradient or an asymmetry that the structure's symmetry forbids.", "The remaining notes are on the crystal's structure and ground state.", "r²SCAN can give a metal moments that are too large, or that the real one lacks, and can choose the wrong order."], "values": {"sites": {"Ru": {"isomer_shift_mm_per_s": -0.59, "quadrupole_coupling_mm_per_s": -0.37, "Vzz_1e21_V_per_m2": -4.82, "asymmetry": 0.4, "Vzz_axis": "at 53° to its shortest bond (to Te)", "contact_hyperfine_field_T": null}}}, "structure": {"cell": {"a": 6.398, "b": 6.441, "c": 6.429, "beta": 90.25}, "sites": [["Co", "2a", 0, 0, 0], ["Ru", "2d", 0.5, 0, 0.5], ["Te", "4e", 0.1269, 0.1291, 0.627], ["Te", "4e", 0.3714, 0.627, 0.627]], "relaxed_in": "r²SCAN", "starting_structure": "a calculated one, made by putting other elements into a structure from the Materials Project or the Crystallography Open Database and relaxing it with the learned potential PET-OMat"}, "ground_state": {"method": "r²SCAN", "program": "dft", "energy_above_hull_meV_per_atom": 37, "magnetic_order": "ferromagnetic"}, "notes_on_the_results": {"notes": ["At Ru the calculation gives a contact hyperfine field of +2.1 T, counted as positive along the crystal's net spin moment.", "By Löwdin's projections, Ru's d orbitals hold 7.58 electrons, and dxy + dx²−y² − (dxz + dyz)/2 − dz² is −0.18, with z along the axis of Vzz. These counts move charge from anions to cations, so they compare only between sites with like neighbours, and to about 0.03 electron. A positive imbalance makes Vzz more positive, but uneven p orbitals, which aren't counted, often outweigh it."]}, "run_times": {"this_property": ["r²SCAN single point with electric field gradients, 2 runs (12 atoms, spin-polarised): 71 s (320 k-points) and 3.4 min (686 k-points) on 16 vCPUs (Intel Xeon).", "r²SCAN single point (12 atoms, 320 k-points, spin-polarised): 86 s on 16 vCPUs (Intel Xeon).", "Together these used 96 vCPU-minutes."]}}